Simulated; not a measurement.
{"formula": "EuSe", "space_group": "Fm-3m", "property": "the elastic constants, and the bulk, shear and Young's moduli", "method": {"name": "small strains, starting from the crystal as relaxed in r²SCAN+rVV10", "program": "our DFT code", "run_in": "r²SCAN+rVV10", "as_run": ["Our DFT code strained the relaxed crystal, in r²SCAN+rVV10."], "in_general": "The cell is strained slightly along each independent direction, its atoms are relaxed, and the elastic constants are read from the stresses, in the ground state's own method and magnetic order. The moduli are Hill's means for a dense polycrystal at 0 K. They say how a perfect crystal gives at first, and nothing of when it yields or breaks. Our DFT code, VASP or ABINIT gives the forces and stresses, and our own scripts fit the constants to them. Outside our DFT code they also relax the atoms, and they correct VASP's stress for its cutoff.", "caveats": ["The ground state's runs didn't search the filling of the open d or f shell, so a state of lower energy, perhaps with a gap, may have been missed."]}, "notes": ["Our DFT code strained the relaxed crystal, in r²SCAN+rVV10."], "values": {"bulk_modulus_in_GPa": 49, "shear_modulus_in_GPa": 36, "Young's_modulus_in_GPa": 86}, "structure": {"cell": {"a": 6.078}, "sites": [["Eu", "4a", 0, 0, 0], ["Se", "4b", 0.5, 0.5, 0.5]], "relaxed_in": "r²SCAN+rVV10", "starting_structure": "a measured one from the Crystallography Open Database"}, "notes_on_the_results": {"notes": ["Elastic constants in GPa (atoms relaxed under strains of about 2%): C₁₁ = 132, C₁₂ = 8.3, C₄₄ = 24.3.", "A polycrystal, by Hill's mean: bulk modulus 49.5 GPa, shear modulus 35.6 GPa, Young's modulus 86.2 GPa, Poisson's ratio 0.21."]}, "run_times": {"this_calculation": ["Our DFT code, r²SCAN+rVV10 relaxation in a fixed cell for the elastic constants, 3 runs (2 atoms, 19×19×19 k-mesh, spin-polarised, 1 step): 16 to 53 s each on 16 vCPUs, summing to 1.9 min."]}}